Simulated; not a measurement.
{"formula": "Tl2Hg3Te4", "space_group": "C2/c", "property": "the gap and the moments in a hybrid functional", "method": {"name": "a hybrid functional, starting from the crystal as relaxed in r²SCAN+rVV10", "program": "dft", "settings": {"hybrid": "B3LYP"}, "run_in": "B3LYP", "as_run": ["The DFT code calculated the crystal as relaxed in r²SCAN+rVV10, with no atom moved, in B3LYP, which has 20% exact exchange at every range, with parameters fitted to molecules."], "in_general": "Bands and any moments are made self-consistent in the hybrid from the ground state's magnetic order, with atoms held and without spin–orbit coupling. The less a crystal screens, the more exact exchange it needs. In our tests against 125 nonmagnetic solids' measured gaps, HSE06 was mostly nearer where PBE0 gave under 5 eV, which averaged 0.5 too wide. PBE0 was nearer above. Beyond 6.5 eV both fell short. The DFT code gives the levels and the moments, and our own scripts find the band edges among them.", "caveats": ["Spin–orbit coupling, which is left out, may narrow this gap. In our tests on 202 insulators with thallium, pooled over methods from PBE and r²SCAN to hybrids and G₀W₀, it took 0.15 eV off the gap in the median, and up to 1.0."]}, "notes": ["The DFT code calculated the crystal as relaxed in r²SCAN+rVV10, with no atom moved, in B3LYP, which has 20% exact exchange at every range, with parameters fitted to molecules."], "values": {"band_gap_by_B3LYP_in_eV": 1.63}, "structure": {"cell": {"a": 12.718, "b": 7.432, "c": 13.809, "beta": 117.38}, "sites": [["Tl", "8f", 0.1561, 0.0887, 0.0424], ["Hg", "4e", 0, 0.1399, 0.25], ["Hg", "8f", 0.0571, 0.3749, 0.6521], ["Te", "8f", 0.1064, 0.3658, 0.4368], ["Te", "8f", 0.1872, 0.0964, 0.7698]], "relaxed_in": "r²SCAN+rVV10", "starting_structure": "a measured one from the Crystallography Open Database"}, "notes_on_the_results": {"notes": ["Band gap (B3LYP): 1.63 eV, direct, at Γ. Spin–orbit coupling, which is left out, may narrow this gap. In our tests on 202 insulators with thallium, pooled over methods from PBE and r²SCAN to hybrids and G₀W₀, it took 0.15 eV off the gap in the median, and up to 1.0. r²SCAN+rVV10's own gap is 0.96 eV, and direct."]}, "run_times": {"this_calculation": ["B3LYP single point (18 atoms, 30 k-points): 29 s on 32 vCPUs (AMD EPYC).", "B3LYP single point with band energies (18 atoms, 30 k-points, bands at 8 k-points): 96 s on 32 vCPUs (AMD EPYC).", "Together these used 67 vCPU-minutes."]}}